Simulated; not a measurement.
{"formula": "K3Tl3NiBr8", "space_group": "R-3m", "property": "magnetic ground state among collinear orders", "method": {"name": "r²SCAN+U+rVV10 (U = 2.4 eV on Ni)", "program": "dft", "known_error": "On oxides and halides with a U in our tests, it told rightly whether a magnet has a net moment or is an antiferromagnet in 158 of 184, missed measured ordered moments by 0.3 μB on average, and gave an order to 10 of 11 that really have none. Its competing phases and elements may have used any of our builds. Put on one zero, their energies agreed within 0.13 meV per atom in nine of ten, but about one magnetic run in fifty ended in another state."}, "notes": ["The moments are spins alone, and a site's is that within a sphere whose radius is about 0.4 of its atom's shortest bond.", "A label such as Br2 counts that element's sites, in the structure's order.", "The values with spin–orbit coupling rest on a further run, with no atom moved and the spins started along c. All the others leave it out.", "In our tests on five chlorides and bromides, the gap in r²SCAN with a U was up to 1.5 eV too narrow."], "caution": "Some of these results are doubtful; see the notes after them.", "structure": {"cell": {"a": 9.089, "c": 22.697}, "sites": [["K", "9d", 0.5, 0, 0.5], ["Tl", "9e", 0.5, 0, 0], ["Ni", "3b", 0, 0, 0.5], ["Br", "6c", 0, 0, 0.2472], ["Br", "18h", 0.1361, 0.8639, 0.5666]], "relaxed_in": "r²SCAN+U+rVV10 (U = 2.4 eV on Ni)", "starting_structure": "a calculated one from the Alexandria database"}, "values": {"magnetic_order": "antiferromagnetic", "kind_of_order_is_decided_in_this_method": false, "net_moment_μB_per_formula_unit": 0.0, "site_moments_μB": {"Ni": [1.68, -1.68], "Br2": [0.04, -0.04]}, "with_spin_orbit": {"sizes_of_spin_moments_μB": {"Ni": 1.68}}, "without_it_on_the_same_k_points": {"sizes_of_spin_moments_μB": {"Ni": 1.68}}, "list_of_orders": [{"order": "the ground state's order (spins opposed in 2/3 of the Ni–Ni pairs at 9.09 Å and 2/3 at 9.21 Å)", "energy_meV_per_magnetic_atom": -0.4}, {"order": "spins opposed in none of the Ni–Ni pairs at 9.09 Å and all at 9.21 Å", "energy_meV_per_magnetic_atom": -0.4}, {"order": "spins opposed in 2/3 of the Ni–Ni pairs at 9.09 Å and 1/3 at 9.21 Å", "energy_meV_per_magnetic_atom": -0.3}, {"order": "parallel spins", "energy_meV_per_magnetic_atom": 0}]}, "ground_state": {"method": "r²SCAN+U+rVV10", "program": "dft", "energy_above_hull_meV_per_atom": 57}, "notes_on_the_results": {"notes": ["By their coarse meshes of k-points, the list's energies can be several meV off.", "The magnetic order is undecided, since the lowest states are too close to rank with confidence. One of them has a net moment of 2.0 μB per formula unit, and the values are for another. Spins are opposed in 2/3 of the Ni–Ni pairs at 9.09 Å and in 2/3 at 9.21 Å. The spins form alternating (012) layers, 6.5 Å apart. With its spins parallel, the net moment is 2.00 μB per formula unit, which counts the spin outside the spheres too. The spins lie 9.1 Å or more apart and hardly couple, so they would be paramagnetic at all but the lowest temperatures.", "This is the lowest state found from five collinear starts. The list's distances and energies, per Ni, are from rougher runs with fewer k-points, on the structure relaxed from parallel spins. With the full k-points, and relaxed only where that promised a gain, this state lies 0.4 meV per Ni below parallel spins. Relaxing this order promised next to no gain, so its structure is the one to which the parallel start relaxed. The gap depends on the order: in r²SCAN+U+rVV10 and on the same k-points, another state, with a net moment of 2.0 μB per formula unit, has a gap that is 0.06 eV narrower. The list leaves out the state without moments, which lies at +2241."]}}